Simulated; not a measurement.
{"material": "amorphous Si₈₈Ti₁₂ oxide", "nominal_atomic_percent": {"O": 66.67, "Si": 29.33, "Ti": 4.0}, "how_its_cells_were_made": "The learned potential PET-MAD-S 1.6 cooled 6 melts of about 99 atoms (starting temperature 4200 to 4500 K) at 91 to 99 K/ps, with its pressure corrected to DFT's, to 45% of their starting temperature, and then to 300 K in a few ps. VASP, in r²SCAN+rVV10 without spin, then relaxed each glass's atoms and volume at 0 K. Springs kept the hot anions from pairing. So fast a quench leaves more disorder than a real glass has, and the composition may really crystallise or unmix.", "cell": "Number 4 of 6. One cell's values scatter about the glass's.", "atoms_in_the_cell": {"O": 66, "Si": 29, "Ti": 4}, "structure": {"method": "A learned potential's quench, last relaxed in r²SCAN+rVV10 by our DFT code.", "cubic_cell_side_angstrom": 11.796, "positions_angstrom": {"O": [[5.0, 8.38, 6.62], [3.71, 3.58, 5.9], [7.17, 4.14, 0.27], [4.51, 11.5, 0.53], [2.77, 6.36, 6.62], [8.68, 10.35, 1.68], [8.26, 9.64, 10.53], [8.45, 1.88, 4.86], [0.77, 7.6, 0.31], [0.97, 2.03, 5.8], [1.98, 3.36, 9.81], [6.25, 11.69, 2.55], [11.21, 9.3, 4.44], [10.28, 8.04, 10.86], [0.67, 4.84, 8.03], [10.94, 7.49, 8.37], [3.3, 10.07, 5.54], [9.05, 4.72, 10.36], [9.28, 5.66, 7.36], [9.65, 3.46, 0.77], [9.28, 0.97, 2.66], [7.7, 1.61, 0.71], [4.95, 11.08, 7.27], [2.54, 2.76, 0.63], [10.6, 3.56, 6.5], [6.74, 5.55, 9.75], [5.65, 3.07, 7.51], [8.49, 4.46, 5.15], [2.8, 6.02, 0.53], [0.07, 9.42, 6.93], [5.5, 5.44, 6.36], [11.51, 4.17, 10.59], [10.59, 0.08, 4.73], [4.33, 4.35, 1.75], [8.29, 7.8, 8.53], [9.64, 8.08, 6.24], [2.97, 8.15, 10.68], [3.72, 1.48, 10.45], [11.27, 10.82, 2.4], [5.23, 6.34, 11.66], [2.5, 3.01, 3.28], [3.71, 11.07, 3.03], [3.36, 0.87, 5.02], [6.16, 3.29, 4.89], [1.33, 11.15, 4.2], [5.47, 11.45, 9.86], [7.09, 2.94, 9.75], [2.96, 10.76, 10.33], [6.18, 8.17, 10.02], [10.41, 9.99, 9.09], [4.18, 4.1, 10.96], [3.24, 9.28, 8.17], [10.86, 2.62, 4.08], [0.9, 4.42, 5.15], [8.26, 3.2, 7.48], [7.05, 10.07, 8.3], [6.97, 0.9, 8.07], [1.01, 9.16, 9.43], [10.53, 10.48, 11.72], [0.18, 7.05, 5.72], [4.51, 6.5, 8.94], [7.79, 3.4, 2.76], [4.47, 1.73, 2.16], [1.5, 6.04, 10.09], [10.47, 8.4, 1.61], [10.52, 5.91, 0.53]], "Si": [[9.14, 4.24, 6.63], [11.58, 10.81, 3.98], [4.19, 5.2, 0.37], [5.28, 3.85, 6.15], [10.24, 10.01, 1.47], [5.63, 6.65, 10.11], [2.59, 9.35, 9.65], [3.08, 2.89, 10.89], [8.1, 3.13, 1.18], [2.01, 6.97, 11.3], [3.45, 2.98, 1.98], [4.71, 0.14, 2.08], [7.48, 4.33, 10.48], [2.93, 11.21, 4.45], [9.82, 1.37, 4.12], [10.97, 7.45, 0.4], [0.94, 4.6, 9.62], [7.7, 3.27, 4.37], [9.87, 9.59, 10.56], [9.49, 7.23, 7.63], [7.0, 2.51, 8.2], [11.55, 9.02, 8.46], [11.17, 8.45, 5.79], [10.21, 4.56, 11.48], [4.14, 9.73, 6.88], [4.16, 11.76, 10.77], [6.11, 11.37, 8.38], [11.68, 3.15, 5.38], [7.44, 8.91, 9.34]], "Ti": [[7.89, 0.19, 1.84], [2.58, 2.48, 5.02], [4.46, 6.71, 7.14], [1.11, 5.69, 6.47]]}}, "density": {"method": "The volume that VASP's r²SCAN+rVV10 gave after the learned potential's quench.", "known_error": "It was 4% from the measured density (root mean square) in 45 oxide glasses and dense films.", "caution": "Some of these results are doubtful; see the notes after them.", "g_per_cm3": 2.09, "notes_on_the_results": {"caution": ["In this cell, 13% of the volume lies over 2.2 Å from any atom, where another cell of this glass has 2%. Such holes can put the density, the conductivity and the dielectric constants far under a dense film's."]}}, "thermal_conductivity": {"method": "Calculated by the harmonic theory of Allen and Feldman, in r²SCAN+rVV10 without spin, by our plane-wave PAW DFT code. That relaxed the cell's atoms again at its volume, to 0.003 eV/Å, and found its force constants by perturbation theory, at 500 eV and Γ. They were interpolated to 4×4×4 wavevectors, with the long-ranged forces of the Born charges. A mode's diffusivity sums its couplings to the others by the heat flux, and we gave that sum's delta function a Gaussian's standard deviation of 1.5 meV, which is four spacings of the lower half of the modes. The modes have Bose–Einstein statistics, and the structure is frozen at every temperature. Anharmonicity, the long free paths of sound waves, any electrons' heat and a film's interfaces are left out.", "known_error": "It usually reads low, and it failed its check on films. For about 55 bulk oxide glasses at room temperature, it gave a median 0.8 of the measured value, and 0.65 to 1.1 for eight in ten. About a quarter of those were measured as diffusivities, which we multiplied by our own heat capacities. For 19 oxide and nitride films the median was 0.8 too, but that range was 0.5 to 1.6, and it predicted the changes between one laboratory's films no better than assuming none. In–Zn and In–Ga–Zn oxides read 0.45 to 0.75, and no oxide of Hf or Zr could be checked. Other temperatures are nearly unchecked, and the cold values can be much lower still, as Si₃N₄'s was at 100 K.", "at_300_k_w_per_m_k": 0.772, "along_x_y_and_z_at_300_k_w_per_m_k": [0.813, 0.821, 0.681], "by_temperature_w_per_m_k": {"100 K": 0.397, "150 K": 0.543, "200 K": 0.643, "250 K": 0.716, "300 K": 0.772, "400 K": 0.849, "500 K": 0.898, "600 K": 0.931}}, "dielectric_response": {"method": "Perturbation theory in r²SCAN+rVV10 by our DFT code, on a shifted 2×2×2 mesh, with the ions' part from the harmonic modes at Γ. One soft mode can dominate that part in a cell.", "known_error": "These weren't themselves checked against measurements. In 356 oxide cells both constants were a median 2% above those of a method in VASP, whose static constant erred by about 25% against measured oxides. That one was 1.6 to 1.8 times too high for five of nine films with much La or Zr, and only 0.4 to 0.6 of the four highest measured constants, those of Nb₂O₅, SrTa₂O₆, LaLuO₃ and a bismuth borate.", "electronic_dielectric_constant": 2.17, "static_dielectric_constant": 3.91, "mean_born_charges_e": {"O": -1.65, "Si": 3.25, "Ti": 3.68}}, "run_times": ["r²SCAN+rVV10 relaxation, perturbation theory with a field and Allen–Feldman sums in our DFT code (99 atoms): 848 s on 16 vCPUs (AMD EPYC)."]}